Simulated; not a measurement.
{"formula": "GaAl2N3", "space_group": "Cc", "property": "point defect", "of": {"defect": "N on Al's site", "site": ["Al", "4a", 0.4993, 0.0831, 0.4998]}, "method": {"name": "r²SCAN supercell at one k-point, searched from several starting structures in PBEsol, corrected for its size, and set against HSE06's band edges", "program": "VASP 6.6.1, with our DFT code for the band edges and the permittivity, and pydefect 0.10.1 for the correction"}, "notes": ["N₂ is taken as no richer than at 1000 K and 1 bar, and all else is at 0 K.", "The remaining notes are on the crystal's structure and ground state.", "The gap in r²SCAN is typically 20 to 30% too narrow, by our tests."], "caution": "Some of these results are doubtful; see the notes after them.", "values": {"host_band_gap_eV": 4.57, "stable_charges": [2, 1, -1, -2], "further_charges_may_be_stable": true, "transition_levels": [{"charges": "+2/+1", "above_valence_band_eV": 1.19, "below_conduction_band_eV": 3.37}, {"charges": "+1/-1", "above_valence_band_eV": 2.54, "below_conduction_band_eV": 2.02}, {"charges": "-1/-2", "above_valence_band_eV": 4.21, "below_conduction_band_eV": 0.35}], "formation_energy_with_fermi_level_at_valence_band_top_eV": {"+2": 5.65, "+1": 6.84, "0": 9.48, "-1": 11.93, "-2": 16.14}, "formation_energy_with_fermi_level_in_mid_gap_eV": 9.12, "growth_for_these_energies": {"favours_the_defect": "most", "chemical_potentials_from_elements_at_0_K_eV": {"N": -1.03, "Al": -2.23}, "in_equilibrium_with": ["the phases into which the crystal would decompose, in its place", "N₂ gas at 1000 K and 1 bar", "solid AlN from the Materials Project"]}, "opposite_growth": {"chemical_potentials_from_elements_at_0_K_eV": {"N": -1.31, "Al": -1.96}, "in_equilibrium_with": ["the phases into which the crystal would decompose, in its place", "elemental Ga", "solid AlN from the Materials Project", "solid GaN from the Materials Project"], "adds_to_formation_energy_eV": 0.55}, "unpaired_electrons": {"+2": 0, "+1": 1, "-1": 1, "-2": 0}, "capture_of_a_carrier": {"charge_before": -1, "captures": "hole", "zero_phonon_line_eV": 2.45, "relaxation_energy_eV": 0.36, "mean_phonon_energy_meV": null, "huang_rhys_factor": null, "classical_barrier_to_nonradiative_capture_eV": null, "emission_peak_if_radiative_eV": 2.09, "emission_width_at_300_K_eV": 0.49}}, "structure": {"cell": {"a": 5.403, "b": 9.359, "c": 5.404, "beta": 109.48}, "sites": [["Ga", "4a", 0, 0.0844, 0], ["Al", "4a", 0, 0.2512, 0.4998], ["Al", "4a", 0.4993, 0.0831, 0.4998], ["N", "4a", 0.3692, 0.4123, 0.118], ["N", "4a", 0.3716, 0.245, 0.6281], ["N", "4a", 0.3837, 0.083, 0.1286]], "relaxed_in": "r²SCAN", "starting_structure": "a calculated one from the Alexandria database"}, "ground_state": {"method": "r²SCAN", "program": "our DFT code", "energy_above_hull_meV_per_atom": 18, "magnetic_order": "none"}, "notes_on_the_results": {"notes": ["Charges from +2 to −2 were calculated, in a supercell of 96 atoms whose images lie 10.8 Å apart. There, at one mean-value k-point, away from Γ, VASP relaxed 17 defect structures with PBEsol, and then, with r²SCAN, the best at each charge that the defect held. A relaxation stops, often at its first step in the second functional, once it is predicted to gain under 4 meV more in the first or 8 meV in the second, and that gain is counted. One that runs out of steps may have up to 50 meV left. The size correction (after Kumagai and Oba) uses a static permittivity of 8.5 to 8.6 by axis. Of two sites it is on the one that is lowest at a charge of +2, by 0.04 eV in PBEsol. Its other charges were started only there, and on another site its levels may differ.", "Aligned by the mean electrostatic potential, HSE06's valence-band top lies 0.64 eV below r²SCAN's, and its conduction-band bottom 0.06 eV above r²SCAN's, whose gap is 3.87 eV with the supercell's settings. Unless it is said below, a deep level stays put while those edges move, so its depth changes by that edge's shift.", "The level (+1/−1) takes more than one electron at once, but there the charge 0 lies 0.09 eV higher, so near that a negative U isn't shown.", "At a charge of +2, it has 4 N at 1.56 Å, where Al had 4 N at 1.89 Å. At a charge of +1, with one unpaired electron and 80% of the atoms' spin on two N, it has 3 N at 1.51 Å, where Al had 4 N at 1.89 Å (of which 1 N is now 2.39 Å away), and lies 0.3 Å off the site. At a charge of −1, with one unpaired electron and 59% of the atoms' spin on one N, it has 2 N at 1.49 Å, where Al had 4 N at 1.89 Å (of which 2 N are now 2.41 to 3.05 Å away), and lies 1.0 Å off the site. At a charge of −2, it has 2 N at 1.54 Å, where Al had 4 N at 1.89 Å (of which 2 N are now 2.58 to 3.07 Å away), and lies 1.0 Å off the site.", "At a charge of 0 it or the atoms near it can rearrange, but the best such structure that was found misses being stable by 0.09 eV where it comes nearest: it has 3 N at 1.55 Å, where Al had 4 N at 1.89 Å (of which 1 N is now 2.93 Å away), and lies 0.9 Å off the site.", "These energies put the crystal 18 meV per atom above its competing phases of other formulas, which is within the functional's error, so it is taken as level with them, which narrows the chemical potentials' range or fixes them.", "At a charge of −1 the defect can capture a hole from the valence-band top, which frees 2.45 eV. The atoms then rearrange, by 7.7 amu^½ Å in mass-weighted distance, and give 0.36 eV to phonons, so the emission peaks at 2.09 eV. Of that relaxation, 0.19 eV is the correction for the cell's size, mostly for the ions' polarisation beyond it. The motion and its forces are only those within the cell. An atom moves by 1.5 Å or more, so that distance is too long if a like site lies nearer. By the forces that set off that motion, the phonons' mean energy is 121 meV, and so the Huang–Rhys factor is 3.0. That makes the band 0.49 eV wide at half its height in the cold, and 0.49 eV at 300 K. The two states' parabolas cross 3.1 eV up, which is the classical barrier to capture without light. Any error in HSE06's gap passes into these energies. This capture is at the level (0/−1), 2.45 eV above the valence-band top and 2.11 eV below the conduction-band bottom. That isn't among the levels above, since the state at a charge of 0 misses being stable by 0.09 eV where it comes nearest. In that state, it has 3 N at 1.55 Å, where Al had 4 N at 1.89 Å (of which 1 N is now 2.93 Å away), and lies 0.9 Å off the site. One pair of parabolas doesn't describe so long a move, so the phonons' energy, the Huang–Rhys factor and the barrier can't be trusted. In our tests in GaN, this method's emission peaks were 0.15 to 0.9 eV too low.", "A separate search, for the crystal's doping limits, found this defect lower, with a formation energy at the valence-band top of 20.46 eV at a charge of −3, though perhaps on another site. So a stable charge or a level may be missing or wrong here.", "Only the nearest neighbours are listed, so longer bonds may be left out. HSE06 often makes so wide a gap too narrow, by a few tenths of an eV or, in the widest, by over 2 eV, so levels may lie further from one edge or both than is given, and one just inside the true gap may be missed. The edges' error also passes into the formation energies of charged states, and of those with a shallow or localised carrier.", "The remaining notes are on the crystal's structure and ground state.", "Another structure of this formula, one from the Materials Project in space group Cm, lies 12 meV per atom below the crystal."], "on_the_method": {"known_error": "This sort of defect wasn't checked systematically, but donors' levels deeper than 0.1 eV were 0.4 eV from measured ones on average, and anion vacancies' 0.6 eV; formation energies were 0.5 eV off for Schottky and Frenkel pairs, nearly all in halides, and a like calculation of neutral oxygen vacancies was 0.8 eV off."}}, "run_times": {"this_property": ["Our DFT code, r²SCAN single point (12 atoms, 80 k-points): 8 s on 4 vCPUs (AMD EPYC).", "Our DFT code, HSE06 single point with band energies (12 atoms, 36 k-points, bands at 1 k-point): 21 s on 16 vCPUs (AMD EPYC).", "Our DFT code, r²SCAN single point with band energies (12 atoms, 135 k-points, bands at 4 k-points): 12 s on 4 vCPUs (AMD EPYC).", "Our DFT code, r²SCAN DFPT Γ-point phonons, permittivity and Born charges with their ground state (12 atoms, 80 k-points, further k-points of its own for the field's response): 26 s on 16 vCPUs (AMD EPYC).", "pydefect, finite-size charge corrections, 18 runs: 2 to 3 s each on 4 vCPUs (AMD EPYC), summing to 48 s.", "Its runs, timed or not, include those on the perfect crystal, and any on an element, but not those behind its hull of competing phases."]}}